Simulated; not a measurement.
{"formula": "SrCaAg2P2", "space_group": "P-3m1", "property": "lattice thermal conductivity", "of": {"temperature_K": 600}, "method": {"name": "the phonons' Boltzmann equation with three-phonon, four-phonon and isotope scattering, and wave-like tunnelling between branches, on forces from r²SCAN", "program": "The DFT code, phono3py 4.13 and FourPhonon 1.3, with our own scripts for the force constants", "known_error": "In our tests near 300 K, some in PBEsol, crystals that were too anharmonic for this method or had imaginary modes came out at 0.3 to 4 times the measured value."}, "notes": ["Sr and Ca are ordered here on sites with like surroundings, over which a real sample may mix them at random. The conductivity is the ordered model's. Scattering by disorder is left out, so the disordered alloy's may be several times lower, above all where it mixes unlike masses.", "Wavevectors q are in the reciprocal axes of the conventional cell."], "caution": "Some of these results are doubtful; see the notes after them.", "structure": {"cell": {"a": 4.366, "c": 8.008}, "sites": [["Sr", "1a", 0, 0, 0], ["Ca", "1b", 0, 0, 0.5], ["Ag", "2d", "1/3", "2/3", 0.2678], ["P", "2d", "1/3", "2/3", 0.7399]], "relaxed_in": "r²SCAN", "starting_structure": "a calculated one from the Open Quantum Materials Database"}, "values": {"conductivity_W_per_m_K": null}, "ground_state": {"method": "r²SCAN", "program": "dft", "energy_above_hull_meV_per_atom": 11, "magnetic_order": "none"}, "notes_on_the_results": {"notes": ["The conductivity isn't settled, since in displacements as large as thermal motion's at 600 K the cubic forces are 30.3% of the harmonic ones, and we trust force constants of the lattice at rest only up to 30%. Its phonons' widths are on average 5.1% of their frequencies. The fitted force constants give no imaginary phonon.", "The solution itself came to 1.26 W/(m K), as a mean over directions. That and the figures below may be far off, and count as no values. In our tests, crystals that were too anharmonic mostly came out at 0.4 to 0.9 times their measured conductivities, but CuI at 4 times. The force constants were fitted to the forces in 124 randomly displaced supercells, with Born charges found by perturbation theory with r²SCAN.", "By direction, the solution came to 1.42 W/(m K) in the plane of a and b, and 0.95 along c.", "The heat capacity is 1.85 MJ/(m³ K). In displacements as large as classical thermal motion's, the cubic forces are 30% of the harmonic ones. The strongest bonds set that figure, which says little of a loosely held atom. Over all the modes, most of which carry little heat, the phonons' widths are on average 5.1% of their frequencies. Four-phonon collisions make 23% of the scattering of those that carry the heat.", "Half of the heat is carried by phonons below 59 cm⁻¹, and nine tenths below 134, in a spectrum that reaches 319. Half is carried by free paths of over 6.4 nm, in modes that hold 1.7% of the heat capacity. Half is carried by phonons that are faster than 2.1 km/s, and half by those that live longer than 2.9 ps. These medians follow whichever modes still carry the heat, so more scattering can raise them.", "By frequency, in steps of 50 cm⁻¹ from zero, the shares of the heat are 42, 40, 10, 3, 0 and 4%, with 1% above 300. By branch, counted from the lowest at each wavevector, the first 6 carry 15, 18, 30, 7, 8 and 4%, and the other 12 together 18%.", "These are the 8 modes with the largest shares of the heat on this mesh of 2,025 wavevectors, each with its number of equivalent wavevectors, its frequency, speed and lifetime, and their joint share: branch 3 at q = (1/15, 0, 0), ×6, 31 cm⁻¹, 5.1 km/s, 14 ps, 6.2%; branch 3 at q = (0, 0, 1/9), ×2, 18 cm⁻¹, 3.8 km/s, 40 ps, 2.6%; branch 3 at q = (1/15, 0, 1/9), ×6, 36 cm⁻¹, 4.8 km/s, 7.2 ps, 2.2%; branch 2 at q = (1/15, 0, 0), ×6, 17 cm⁻¹, 2.7 km/s, 18 ps, 2.2%; branch 3 at q = (0, 1/15, 1/9), ×6, 34 cm⁻¹, 4.6 km/s, 7.6 ps, 2.1%; branch 3 at q = (1/15, 1/15, 1/9), ×12, 54 cm⁻¹, 4.3 km/s, 3.8 ps, 1.5%; branch 2 at q = (1/15, 0, 1/9), ×6, 19 cm⁻¹, 2.4 km/s, 19 ps, 1.5%; branch 1 at q = (1/15, 0, 0), ×6, 14 cm⁻¹, 2.5 km/s, 14 ps, 1.4%. The modes nearest Γ also stand for the longer waves that the mesh misses, so their shares, and those of the lowest frequencies, depend on the mesh. The four-phonon rates are sampled at random, so the lifetime and share of a mode that is scattered mostly that way can be far off.", "It would be 31% higher without four-phonon scattering, the same with one isotope of each element, and 1% lower by relaxation times, which treat every collision as resisting the flow. Tunnelling between modes gives 13% of it, or 0.17 W/(m K), which is left out of the shares of the heat above. Our own correction for the longest sound waves, which phono3py's mesh samples poorly, gives 9% of the conductivity. In grains of 100 nm, whose walls scatter every phonon, it is 1.10 W/(m K), or 87% as much. That includes 0.17 W/(m K) of tunnelling, which was calculated again with the walls' scattering added to the modes' widths. Of the heat in those grains, tunnelling aside, half is carried below 64 cm⁻¹ and nine tenths below 145, and the lowest three branches carry 58%. With tunnelling, the conductivity within such a grain is 1.26 W/(m K) along a, 1.26 along b and 0.80 along c. Tunnelling isn't calculated again for the mean values without four-phonon scattering and with one isotope of each element, but is held at 0.17 W/(m K).", "By the fitted force constants, the lowest optical mode at Γ is 75 cm⁻¹, moving the atoms mostly along c, with 72% of its kinetic energy on P and 27% on Ag; and the lowest mode of the waves that double the cell, at M, is 48 cm⁻¹, with 74% of its kinetic energy on Ag, 15% on Sr and 10% on Ca. A mode can be low because its atoms are heavy, so these shares needn't show which atom is held most loosely.", "At 600 K its phonons are strongly damped. Heat then also shifts their frequencies, which is left out, and can change the value by a third or more.", "A separate calculation of its harmonic spectrum, by frozen waves, found no imaginary mode at its own wavevectors.", "The remaining notes are on the crystal's structure and ground state.", "At its size, the gap in r²SCAN is typically 20 to 40% too narrow, by our tests, and can be under half the real one."]}, "run_times": {"this_property": ["Drawing of randomly displaced supercells: 1 s on 4 vCPUs (AMD EPYC).", "r²SCAN single point, 122 runs: from 12 s (18 atoms, 16 k-points) to 34 s (30 atoms, 12 k-points) on 4 vCPUs (AMD EPYC), summing to 43 min.", "r²SCAN single point, 6 runs: from 6 s (18 atoms, 54 k-points) to 19 s (30 atoms, 3×3×3 k-mesh) on 16 vCPUs (AMD EPYC), summing to 80 s.", "r²SCAN DFPT permittivity and Born charges with their ground state (6 atoms, 375 k-points, further k-points of its own for the field's response): 38 s on 16 vCPUs (AMD EPYC).", "phono3py and FourPhonon, phonon Boltzmann transport with three-phonon scattering and randomly sampled four-phonon processes, after a fit of force constants to given forces (6 atoms, 2,025 three-phonon q-points): 3.6 min on 16 vCPUs (AMD EPYC).", "Together these used 4.3 vCPU-hours."]}}